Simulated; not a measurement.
{"material": "Sb(0001) on SrMoO₃(110) (cubic perovskite structure)", "family": "metal films on metallic oxides", "design": {"metal": "Sb(0001)", "substrate": "SrMoO3(110)"}, "interface": "Sb(0001) on SrMoO₃(110) (cubic perovskite structure)", "metal_structure": "α-arsenic", "model": "A clean film on a clean face, at 0 K. It is strained to a common cell with at least six of its atoms to a layer, and never to a smaller one or a multiple of that, even where the two lattices match, so it usually meets the face at many different sites. The work of adhesion is the work to part them, or twice the metal's surface energy if that is less. The contact angle follows from it by the Young–Dupré equation.", "method": "r²SCAN+rVV10 with PAW at 450 eV, in the DFT code. The learned potential PET-MAD searched for the face's reconstruction and the film's placing, and DFT relaxed the lowest that it found, with the ceramic's lower half held and the film's outer layers rigid. There is no dipole correction. Each material's crystal and surface energy, and an insulator's band edges, were calculated once beforehand, and aren't among this design's timed runs.", "check_against_measurements": {"summary": "No measurement of wetting was found for these crystals, so the values are unchecked. On insulating oxides and halides, the same method's changes were 0.73 J/m² off, against 0.84 for predicting none.", "properties": {}}, "warnings": ["This face is polar, so half of its outermost plane was moved to the slab's other side. A real one may be compensated otherwise."], "caution": "Some of these results are doubtful; see the notes after them.", "work_of_adhesion_J_per_m2": 0.57, "work_to_part_J_per_m2": 0.57, "work_to_part_before_sides_relax_J_per_m2": 0.63, "work_to_part_by_PET_MAD_J_per_m2": 0.31, "given_back_as_sides_relax_J_per_m2": {"film": 0.02, "ceramic": 0.04}, "contact_angle_degrees": 25, "metal_surface_energy_J_per_m2": 0.3, "ceramic_surface_energy_mean_of_both_faces_J_per_m2": 1.74, "first_layer_above_highest_ceramic_atom_angstrom": 2.46, "first_layer_to_nearest_ceramic_atom": {"Sb–O": {"least_angstrom": 3.22, "mean_angstrom": 3.45, "film_atoms": 8, "film_atoms_near_the_least": 6, "near_means_within_angstrom": 0.35}, "Sb–Mo": {"least_angstrom": 3.94, "mean_angstrom": 4.29, "film_atoms": 8, "film_atoms_near_the_least": 5, "near_means_within_angstrom": 0.35}, "Sb–Sr": {"least_angstrom": 3.43, "mean_angstrom": 3.67, "film_atoms": 8, "film_atoms_near_the_least": 6, "near_means_within_angstrom": 0.35}}, "in_the_top_angstrom_of_a_cell_of_the_bare_face": "1 O", "area_angstrom2": 133.1, "film_principal_strains": [0.0568, -0.0292], "angle_as_laid_between_film_shortest_in_plane_bond_and_face_shortest_repeat_degrees": 27.9, "k_mesh": [3, 2, 1], "crystals": ["SrMoO₃ is indexed in Pm-3m, with a = 3.961 Å, as DFT relaxed it. It started from the Materials Project's entry mp-18747, which PET-MAD relaxed first.", "Sb is indexed in R-3m, with a = 4.328 Å, c = 11.344 Å, as DFT relaxed it. It started from the Crystallography Open Database's entry 9009655, which PET-MAD relaxed first."], "structure_relaxed_by_PET_MAD": {"cell_angstrom": [[0.0, 7.922, 0.0], [-16.805, 0.0, 0.0], [0.0, 0.0, 30.293]], "elements": ["O", "O", "O", "O", "O", "O", "Mo", "Mo", "Mo", "Mo", "Mo", "Mo", "O", "O", "O", "O", "O", "O", "Sr", "Sr", "Sr", "Sr", "Sr", "Sr", "O", "O", "O", "O", "O", "O", "O", "O", "O", "O", "O", "O", "Mo", "Mo", "Mo", "Mo", "Mo", "Mo", "O", "O", "O", "O", "O", "O", "Sr", "Sr", "Sr", "Sr", "Sr", "Sr", "O", "O", "O", "O", "O", "O", "O", "O", "O", "O", "O", "O", "Sr", "Sr", "Sr", "Sr", "Sr", "Sr", "Mo", "Mo", "Mo", "Mo", "Mo", "Mo", "O", "O", "O", "O", "O", "O", "O", "O", "O", "O", "O", "O", "Sb", "Sb", "Sb", "Sb", "Sb", "Sb", "Sb", "Sb", "Sb", "Sb", "Sb", "Sb", "Sb", "Sb", "Sb", "Sb", "Sb", "Sb", "Sb", "Sb", "Sb", "Sb", "Sb", "Sb", "Sb", "Sb", "Sb", "Sb", "Sb", "Sb", "Sb", "Sb", "Sb", "Sb", "Sb", "Sb", "Sb", "Sb", "Sb", "Sb", "Sb", "Sb", "Sb", "Sb", "Sb", "Sb", "Sb", "Sb"], "positions_angstrom": [[-3.975, 0.001, 5.5], [-9.576, 0.001, 5.5], [-15.178, 0.001, 5.5], [-3.975, 3.962, 5.5], [-9.576, 3.962, 5.5], [-15.178, 3.962, 5.5], [-16.649, 0.002, 6.559], [-5.446, 0.002, 6.559], [-11.047, 0.002, 6.559], [-16.649, 3.963, 6.559], [-5.446, 3.963, 6.559], [-11.047, 3.963, 6.559], [-0.023, 1.981, 6.553], [-5.625, 1.981, 6.553], [-11.226, 1.981, 6.553], [-0.023, 5.942, 6.553], [-5.625, 5.942, 6.553], [-11.226, 5.942, 6.553], [-2.717, 1.982, 6.534], [-8.319, 1.982, 6.534], [-13.92, 1.982, 6.534], [-2.717, 5.943, 6.534], [-8.319, 5.943, 6.534], [-13.92, 5.943, 6.534], [-4.439, 7.921, 8.249], [-10.04, 7.921, 8.249], [-15.642, 7.921, 8.249], [-4.439, 3.96, 8.249], [-10.04, 3.96, 8.249], [-15.642, 3.96, 8.249], [-1.554, 0.001, 7.737], [-7.156, 0.001, 7.737], [-12.757, 0.001, 7.737], [-1.554, 3.962, 7.737], [-7.156, 3.962, 7.737], [-12.757, 3.962, 7.737], [-2.801, 0.0, 9.346], [-8.402, 0.0, 9.346], [-14.004, 0.0, 9.346], [-2.801, 3.961, 9.346], [-8.402, 3.961, 9.346], [-14.004, 3.961, 9.346], [-2.801, 1.98, 9.346], [-8.402, 1.98, 9.346], [-14.004, 1.98, 9.346], [-2.801, 5.941, 9.346], [-8.402, 5.941, 9.346], [-14.004, 5.941, 9.346], [0.0, 1.98, 9.346], [-5.602, 1.98, 9.346], [-11.203, 1.98, 9.346], [0.0, 5.941, 9.346], [-5.602, 5.941, 9.346], [-11.203, 5.941, 9.346], [-1.131, 7.933, 10.427], [-6.734, 7.92, 10.43], [-12.339, 7.905, 10.432], [-1.137, 3.944, 10.437], [-6.734, 3.958, 10.43], [-12.331, 3.971, 10.424], [-4.022, 0.001, 11.008], [-9.623, 0.002, 11.011], [-15.224, 0.012, 11.01], [-4.021, 3.971, 11.011], [-9.622, 3.97, 11.011], [-15.225, 3.961, 11.008], [-2.949, 1.991, 12.289], [-8.609, 1.992, 12.344], [-14.185, 1.988, 12.279], [-3.004, 5.949, 12.316], [-8.551, 5.95, 12.272], [-14.194, 5.954, 12.345], [-0.199, -0.0, 12.113], [-5.799, 0.009, 12.111], [-11.402, 0.008, 12.108], [-0.197, 3.972, 12.115], [-5.798, 3.963, 12.11], [-11.403, 3.963, 12.112], [-16.874, 1.985, 12.099], [-5.62, 1.985, 12.057], [-11.262, 1.986, 12.019], [-16.836, 5.947, 12.02], [-5.678, 5.947, 12.058], [-11.249, 5.946, 12.097], [-1.629, -0.042, 13.178], [-7.226, 0.036, 13.187], [-12.82, 0.038, 13.196], [-1.612, 4.023, 13.203], [-7.22, 3.944, 13.189], [-12.834, 3.942, 13.176], [-8.424, 5.893, 15.773], [-6.204, 9.881, 15.69], [-12.57, 5.904, 15.745], [-10.413, 9.87, 15.622], [-16.666, 5.917, 15.637], [-14.727, 9.847, 15.72], [-20.979, 5.894, 15.673], [-18.93, 9.858, 15.766], [-8.351, 11.207, 17.175], [-6.256, 7.28, 17.139], [-12.558, 11.209, 17.111], [-10.478, 7.294, 17.21], [-16.783, 11.249, 17.163], [-14.659, 7.266, 17.232], [-20.983, 11.246, 17.248], [-18.848, 7.24, 17.121], [-8.365, 8.758, 19.501], [-6.265, 4.797, 19.501], [-12.566, 8.758, 19.501], [-10.466, 4.797, 19.501], [-16.768, 8.758, 19.501], [-14.667, 4.797, 19.501], [-20.969, 8.758, 19.501], [-18.868, 4.797, 19.501], [-8.365, 6.117, 21.011], [-6.265, 10.078, 21.011], [-12.566, 6.117, 21.011], [-10.466, 10.078, 21.011], [-16.768, 6.117, 21.011], [-14.667, 10.078, 21.011], [-20.969, 6.117, 21.011], [-18.868, 10.078, 21.011], [-8.365, 11.398, 23.282], [-6.265, 7.438, 23.282], [-12.566, 11.398, 23.282], [-10.466, 7.438, 23.282], [-16.768, 11.398, 23.282], [-14.667, 7.438, 23.282], [-20.969, 11.398, 23.282], [-18.868, 7.438, 23.282], [-8.365, 8.758, 24.793], [-6.265, 4.797, 24.793], [-12.566, 8.758, 24.793], [-10.466, 4.797, 24.793], [-16.768, 8.758, 24.793], [-14.667, 4.797, 24.793], [-20.969, 8.758, 24.793], [-18.868, 4.797, 24.793]]}, "structure_relaxed_by_DFT": {"cell_angstrom": [[0.0, 7.922, 0.0], [-16.805, 0.0, 0.0], [0.0, 0.0, 30.293]], "elements": ["O", "O", "O", "O", "O", "O", "Mo", "Mo", "Mo", "Mo", "Mo", "Mo", "O", "O", "O", "O", "O", "O", "Sr", "Sr", "Sr", "Sr", "Sr", "Sr", "O", "O", "O", "O", "O", "O", "O", "O", "O", "O", "O", "O", "Mo", "Mo", "Mo", "Mo", "Mo", "Mo", "O", "O", "O", "O", "O", "O", "Sr", "Sr", "Sr", "Sr", "Sr", "Sr", "O", "O", "O", "O", "O", "O", "O", "O", "O", "O", "O", "O", "Sr", "Sr", "Sr", "Sr", "Sr", "Sr", "Mo", "Mo", "Mo", "Mo", "Mo", "Mo", "O", "O", "O", "O", "O", "O", "O", "O", "O", "O", "O", "O", "Sb", "Sb", "Sb", "Sb", "Sb", "Sb", "Sb", "Sb", "Sb", "Sb", "Sb", "Sb", "Sb", "Sb", "Sb", "Sb", "Sb", "Sb", "Sb", "Sb", "Sb", "Sb", "Sb", "Sb", "Sb", "Sb", "Sb", "Sb", "Sb", "Sb", "Sb", "Sb", "Sb", "Sb", "Sb", "Sb", "Sb", "Sb", "Sb", "Sb", "Sb", "Sb", "Sb", "Sb", "Sb", "Sb", "Sb", "Sb"], "positions_angstrom": [[-3.975, 0.001, 5.5], [-9.576, 0.001, 5.5], [-15.178, 0.001, 5.5], [-3.975, 3.962, 5.5], [-9.576, 3.962, 5.5], [-15.178, 3.962, 5.5], [-16.649, 0.002, 6.559], [-5.446, 0.002, 6.559], [-11.047, 0.002, 6.559], [-16.649, 3.963, 6.559], [-5.446, 3.963, 6.559], [-11.047, 3.963, 6.559], [-0.023, 1.981, 6.553], [-5.625, 1.981, 6.553], [-11.226, 1.981, 6.553], [-0.023, 5.942, 6.553], [-5.625, 5.942, 6.553], [-11.226, 5.942, 6.553], [-2.717, 1.982, 6.534], [-8.319, 1.982, 6.534], [-13.92, 1.982, 6.534], [-2.717, 5.943, 6.534], [-8.319, 5.943, 6.534], [-13.92, 5.943, 6.534], [-4.439, 7.921, 8.249], [-10.04, 7.921, 8.249], [-15.642, 7.921, 8.249], [-4.439, 3.96, 8.249], [-10.04, 3.96, 8.249], [-15.642, 3.96, 8.249], [-1.554, 0.001, 7.737], [-7.156, 0.001, 7.737], [-12.757, 0.001, 7.737], [-1.554, 3.962, 7.737], [-7.156, 3.962, 7.737], [-12.757, 3.962, 7.737], [-2.801, 0.0, 9.346], [-8.402, 0.0, 9.346], [-14.004, 0.0, 9.346], [-2.801, 3.961, 9.346], [-8.402, 3.961, 9.346], [-14.004, 3.961, 9.346], [-2.801, 1.98, 9.346], [-8.402, 1.98, 9.346], [-14.004, 1.98, 9.346], [-2.801, 5.941, 9.346], [-8.402, 5.941, 9.346], [-14.004, 5.941, 9.346], [0.0, 1.98, 9.346], [-5.602, 1.98, 9.346], [-11.203, 1.98, 9.346], [0.0, 5.941, 9.346], [-5.602, 5.941, 9.346], [-11.203, 5.941, 9.346], [-1.15, 7.934, 10.416], [-6.754, 7.926, 10.417], [-12.358, 7.906, 10.423], [-1.154, 3.949, 10.422], [-6.754, 3.956, 10.42], [-12.354, 3.977, 10.415], [-4.037, 0.0, 10.965], [-9.637, -0.009, 10.965], [-15.237, 0.004, 10.966], [-4.035, 3.961, 10.963], [-9.637, 3.966, 10.969], [-15.239, 3.956, 10.965], [-2.91, 1.982, 12.267], [-8.575, 1.984, 12.322], [-14.126, 1.976, 12.229], [-2.953, 5.942, 12.264], [-8.507, 5.938, 12.235], [-14.153, 5.945, 12.338], [-0.153, -0.005, 12.106], [-5.755, 0.004, 12.104], [-11.36, -0.001, 12.103], [-0.155, 3.967, 12.105], [-5.758, 3.958, 12.102], [-11.354, 3.956, 12.108], [-16.801, 1.982, 12.115], [-5.562, 1.981, 12.085], [-11.207, 1.977, 12.01], [-16.788, 5.941, 12.022], [-5.613, 5.94, 12.056], [-11.177, 5.942, 12.135], [-1.628, -0.04, 13.121], [-7.239, 0.01, 13.116], [-12.828, 0.03, 13.138], [-1.633, 4.002, 13.129], [-7.224, 3.946, 13.135], [-12.838, 3.928, 13.111], [-8.429, 5.863, 15.66], [-6.188, 9.835, 15.624], [-12.579, 5.881, 15.659], [-10.422, 9.886, 15.472], [-16.651, 5.885, 15.528], [-14.728, 9.807, 15.619], [-21.011, 5.881, 15.541], [-18.927, 9.839, 15.672], [-8.357, 11.149, 17.051], [-6.272, 7.218, 17.047], [-12.556, 11.158, 16.996], [-10.484, 7.228, 17.098], [-16.78, 11.184, 17.062], [-14.667, 7.199, 17.142], [-20.977, 11.176, 17.162], [-18.848, 7.177, 16.979], [-8.364, 8.779, 19.362], [-6.264, 4.818, 19.362], [-12.566, 8.779, 19.362], [-10.465, 4.818, 19.362], [-16.767, 8.779, 19.362], [-14.666, 4.818, 19.362], [-20.968, 8.779, 19.362], [-18.868, 4.818, 19.362], [-8.364, 6.139, 20.872], [-6.264, 10.1, 20.872], [-12.566, 6.139, 20.872], [-10.465, 10.1, 20.872], [-16.767, 6.139, 20.872], [-14.666, 10.1, 20.872], [-20.968, 6.139, 20.872], [-18.868, 10.1, 20.872], [-8.364, 11.42, 23.143], [-6.264, 7.459, 23.143], [-12.566, 11.42, 23.143], [-10.465, 7.459, 23.143], [-16.767, 11.42, 23.143], [-14.666, 7.459, 23.143], [-20.968, 11.42, 23.143], [-18.868, 7.459, 23.143], [-8.364, 8.779, 24.654], [-6.264, 4.818, 24.654], [-12.566, 8.779, 24.654], [-10.465, 4.818, 24.654], [-16.767, 8.779, 24.654], [-14.666, 4.818, 24.654], [-20.968, 8.779, 24.654], [-18.868, 4.818, 24.654]]}, "notes_on_the_results": {"known_limit": "There is no Hubbard U, and no spin unless the metal is a magnet, so the oxide's metal ions at the cut face may be poorly described. "}, "run_times": ["search of a film's placings with PET-MAD (138 atoms): 114 s on 16 vCPUs (AMD EPYC).", "r²SCAN+rVV10 relaxation of a slab, 5 runs (48 to 138 atoms): 49 to 422 s each on 16 vCPUs (AMD EPYC, Intel Xeon)."]}